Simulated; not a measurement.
{"series": "on α-cristobalite SiO₂(101) with 4.9 single silanols per nm²: first SnCl₄ binds at O–H and loses Cl as HCl; then H₂O replaces the grafted group's Cl with OH, releasing HCl (three times); and in this step M(NMe₂)₄ binds at the grafted group's O–H and loses NMe₂ as HNMe₂", "what_changes": "the central atom M", "about": "These values are gathered from the members' own records, and the series may have further members that aren't given here. A pair of members is compared in the methods that have both. The methods disagree on it if two put it in opposite orders, each by more than any stated margin, and it's otherwise too close to tell if one is within that margin. Signs are counted likewise. A percentage is null where the mean size is within the margin. Agreement between methods doesn't show that they're right.", "quantities": [{"quantity": "the adsorption energy, in eV", "methods_and_checks": [{"for": ["Sn"], "about": "Plane-wave PAW DFT on slabs in VASP 6.6.1, with no zero-point terms. A learned potential proposed the structures, r²SCAN+rVV10 converged them, and any other method is a single point on those. This sort of step missed our check against measurements. Against 4 measured apparent activation energies, of silanes with silica's OH and of water with Al–CH₃, with zero-point terms added, r²SCAN+rVV10 was off by 0.27 eV on average (31% of their mean size), and too low in 2. On the same structures the error was 0.26 eV (30%) in HSE06-D3(BJ), 0.28 eV (33%) in rev-vdW-DF2, 0.48 eV (56%) in RPBE. Of 5 differences over 0.3 eV between those cases, r²SCAN+rVV10 had the right sign in 3, and was off by 0.45 eV (55%) on average. One reference was measured in supercritical CO₂, and one is our slope through two measured rates. No barrier of a metal precursor, or on a nitride, was checked. As a rough test of energies, one molecule's ligand exchanges in r²SCAN+rVV10 released this share of a whole cycle's measured heat, which includes the film's condensation: 72% for Al₂O₃. These checks, and any counts of repeated searches, are from calculations in our DFT code, another code. On our DFT code's structures for 81 cases, VASP's barriers and energies differed from that code's by a mean 0.016 eV in r²SCAN+rVV10 (1.4% of their mean size), by 0.009 eV or less in HSE06-D3(BJ) and RPBE (under 1%), and by 0.031 eV in rev-vdW-DF2 (3%). In the 38 quickest of 64 cases that were repeated whole, r²SCAN+rVV10's values differed by a median 0.013 eV (1%). But three of those searches ended with another path or site, and had values up to fourfold, or 1.5 eV, apart. RPBE has no dispersion term, so can put a state that dispersion binds, as it does a large adsorbed molecule, far too high. The methods' agreement is therefore also counted without it."}, {"for": ["Zr"], "about": "Plane-wave PAW DFT on slabs in VASP 6.6.1, with no zero-point terms. A learned potential proposed the structures, r²SCAN+rVV10 converged them, and any other method is a single point on those. This sort of step missed our check against measurements. Against 4 measured apparent activation energies, of silanes with silica's OH and of water with Al–CH₃, with zero-point terms added, r²SCAN+rVV10 was off by 0.27 eV on average (31% of their mean size), and too low in 2. On the same structures the error was 0.26 eV (30%) in HSE06-D3(BJ), 0.28 eV (33%) in rev-vdW-DF2, 0.48 eV (56%) in RPBE. Of 5 differences over 0.3 eV between those cases, r²SCAN+rVV10 had the right sign in 3, and was off by 0.45 eV (55%) on average. One reference was measured in supercritical CO₂, and one is our slope through two measured rates. No barrier of a metal precursor, or on a nitride, was checked. As a rough test of energies, one molecule's ligand exchanges in r²SCAN+rVV10 released this share of a whole cycle's measured heat, which includes the film's condensation: 72% for Al₂O₃. These checks, and any counts of repeated searches, are from calculations in our DFT code, another code. On our DFT code's structures for 81 cases, VASP's barriers and energies differed from that code's by a mean 0.016 eV in r²SCAN+rVV10 (1.4% of their mean size), by 0.009 eV or less in HSE06-D3(BJ) and RPBE (under 1%), and by 0.031 eV in rev-vdW-DF2 (3%). In the 38 quickest of 64 cases that were repeated whole, r²SCAN+rVV10's values differed by a median 0.013 eV (1%). But three of those searches ended with another path or site, and had values up to fourfold, or 1.5 eV, apart. RPBE has no dispersion term, so can put a state that dispersion binds, as it does a large adsorbed molecule, far too high. The methods' agreement is therefore also counted without it. A value “on a cluster” is a hybrid's on the slab, corrected to the named method on a cluster that is cut from it, and so isn't independent of that hybrid's."}], "members": [{"member": "Sn", "note": "Its own record lists a doubt. Its largest rise ends at a product far above its lowest. It counts from a metastable hydroxide, unlike some other steps on grafted hydroxides, so a difference from those can be that of their forms. In such a lowest product the bridging O usually keeps an H, and the graft can gain a further bond to the surface, which the value includes.", "r²SCAN+rVV10": -2.19, "HSE06-D3(BJ)": -1.83, "rev-vdW-DF2": -1.87, "RPBE": 0.27}, {"member": "Zr", "note": "Its own record lists a doubt. It counts from a metastable hydroxide, unlike some other steps on grafted hydroxides, so a difference from those can be that of their forms. In such a lowest product the bridging O usually keeps an H, and the graft can gain a further bond to the surface, which the value includes.", "r²SCAN+rVV10": -2.68, "HSE06-D3(BJ)": -2.46, "rev-vdW-DF2": -2.37, "RPBE": -0.37, "ωB97M-V on a cluster": -2.74}], "agreement": {"margin": 0.03, "all methods but RPBE and ωB97M-V on a cluster": {"on_each_member's_sign": {"agree": 2, "disagree": 0}, "on_each_pair's_order": {"agree": 1, "disagree": 0}}, "all methods": {"on_each_member's_sign": {"agree": 1, "disagree": 1}, "on_each_pair's_order": {"agree": 1, "disagree": 0}}, "HSE06-D3(BJ) against r²SCAN+rVV10": {"on_each_member's_sign": {"agree": 2, "disagree": 0}, "on_each_pair's_order": {"agree": 1, "disagree": 0}, "mean_difference": 0.29, "mean_absolute_difference_as_percent_of_the_mean_size": 11.9, "mean_absolute_difference_in_changes_between_members_as_percent_of_their_mean_size": 28.6}, "rev-vdW-DF2 against r²SCAN+rVV10": {"on_each_member's_sign": {"agree": 2, "disagree": 0}, "on_each_pair's_order": {"agree": 1, "disagree": 0}, "mean_difference": 0.315, "mean_absolute_difference_as_percent_of_the_mean_size": 12.9, "mean_absolute_difference_in_changes_between_members_as_percent_of_their_mean_size": 2.0}, "RPBE against r²SCAN+rVV10": {"on_each_member's_sign": {"agree": 1, "disagree": 1}, "on_each_pair's_order": {"agree": 1, "disagree": 0}, "mean_difference": 2.38, "mean_absolute_difference_as_percent_of_the_mean_size": 97.9, "mean_absolute_difference_in_changes_between_members_as_percent_of_their_mean_size": 30.6}}}, {"quantity": "the reaction energy, in eV", "methods_and_checks": [{"for": ["Sn"], "about": "Plane-wave PAW DFT on slabs in VASP 6.6.1, with no zero-point terms. A learned potential proposed the structures, r²SCAN+rVV10 converged them, and any other method is a single point on those. This sort of step missed our check against measurements. Against 4 measured apparent activation energies, of silanes with silica's OH and of water with Al–CH₃, with zero-point terms added, r²SCAN+rVV10 was off by 0.27 eV on average (31% of their mean size), and too low in 2. On the same structures the error was 0.26 eV (30%) in HSE06-D3(BJ), 0.28 eV (33%) in rev-vdW-DF2, 0.48 eV (56%) in RPBE. Of 5 differences over 0.3 eV between those cases, r²SCAN+rVV10 had the right sign in 3, and was off by 0.45 eV (55%) on average. One reference was measured in supercritical CO₂, and one is our slope through two measured rates. No barrier of a metal precursor, or on a nitride, was checked. As a rough test of energies, one molecule's ligand exchanges in r²SCAN+rVV10 released this share of a whole cycle's measured heat, which includes the film's condensation: 72% for Al₂O₃. These checks, and any counts of repeated searches, are from calculations in our DFT code, another code. On our DFT code's structures for 81 cases, VASP's barriers and energies differed from that code's by a mean 0.016 eV in r²SCAN+rVV10 (1.4% of their mean size), by 0.009 eV or less in HSE06-D3(BJ) and RPBE (under 1%), and by 0.031 eV in rev-vdW-DF2 (3%). In the 38 quickest of 64 cases that were repeated whole, r²SCAN+rVV10's values differed by a median 0.013 eV (1%). But three of those searches ended with another path or site, and had values up to fourfold, or 1.5 eV, apart. RPBE has no dispersion term, so can put a state that dispersion binds, as it does a large adsorbed molecule, far too high. The methods' agreement is therefore also counted without it."}, {"for": ["Zr"], "about": "Plane-wave PAW DFT on slabs in VASP 6.6.1, with no zero-point terms. A learned potential proposed the structures, r²SCAN+rVV10 converged them, and any other method is a single point on those. This sort of step missed our check against measurements. Against 4 measured apparent activation energies, of silanes with silica's OH and of water with Al–CH₃, with zero-point terms added, r²SCAN+rVV10 was off by 0.27 eV on average (31% of their mean size), and too low in 2. On the same structures the error was 0.26 eV (30%) in HSE06-D3(BJ), 0.28 eV (33%) in rev-vdW-DF2, 0.48 eV (56%) in RPBE. Of 5 differences over 0.3 eV between those cases, r²SCAN+rVV10 had the right sign in 3, and was off by 0.45 eV (55%) on average. One reference was measured in supercritical CO₂, and one is our slope through two measured rates. No barrier of a metal precursor, or on a nitride, was checked. As a rough test of energies, one molecule's ligand exchanges in r²SCAN+rVV10 released this share of a whole cycle's measured heat, which includes the film's condensation: 72% for Al₂O₃. These checks, and any counts of repeated searches, are from calculations in our DFT code, another code. On our DFT code's structures for 81 cases, VASP's barriers and energies differed from that code's by a mean 0.016 eV in r²SCAN+rVV10 (1.4% of their mean size), by 0.009 eV or less in HSE06-D3(BJ) and RPBE (under 1%), and by 0.031 eV in rev-vdW-DF2 (3%). In the 38 quickest of 64 cases that were repeated whole, r²SCAN+rVV10's values differed by a median 0.013 eV (1%). But three of those searches ended with another path or site, and had values up to fourfold, or 1.5 eV, apart. RPBE has no dispersion term, so can put a state that dispersion binds, as it does a large adsorbed molecule, far too high. The methods' agreement is therefore also counted without it. A value “on a cluster” is a hybrid's on the slab, corrected to the named method on a cluster that is cut from it, and so isn't independent of that hybrid's."}], "members": [{"member": "Sn", "note": "Its own record lists a doubt. Its largest rise ends at a product far above its lowest. It counts from a metastable hydroxide, unlike some other steps on grafted hydroxides, so a difference from those can be that of their forms. In such a lowest product the bridging O usually keeps an H, and the graft can gain a further bond to the surface, which the value includes.", "r²SCAN+rVV10": -2.14, "HSE06-D3(BJ)": -1.93, "rev-vdW-DF2": -1.92, "RPBE": -0.51}, {"member": "Zr", "note": "Its own record lists a doubt. It counts from a metastable hydroxide, unlike some other steps on grafted hydroxides, so a difference from those can be that of their forms. In such a lowest product the bridging O usually keeps an H, and the graft can gain a further bond to the surface, which the value includes.", "r²SCAN+rVV10": -2.41, "HSE06-D3(BJ)": -2.31, "rev-vdW-DF2": -2.14, "RPBE": -0.74}], "agreement": {"margin": 0.03, "all methods but RPBE": {"on_each_member's_sign": {"agree": 2, "disagree": 0}, "on_each_pair's_order": {"agree": 1, "disagree": 0}}, "all methods": {"on_each_member's_sign": {"agree": 2, "disagree": 0}, "on_each_pair's_order": {"agree": 1, "disagree": 0}}, "HSE06-D3(BJ) against r²SCAN+rVV10": {"on_each_member's_sign": {"agree": 2, "disagree": 0}, "on_each_pair's_order": {"agree": 1, "disagree": 0}, "mean_difference": 0.155, "mean_absolute_difference_as_percent_of_the_mean_size": 6.8, "mean_absolute_difference_in_changes_between_members_as_percent_of_their_mean_size": 40.7}, "rev-vdW-DF2 against r²SCAN+rVV10": {"on_each_member's_sign": {"agree": 2, "disagree": 0}, "on_each_pair's_order": {"agree": 1, "disagree": 0}, "mean_difference": 0.245, "mean_absolute_difference_as_percent_of_the_mean_size": 10.8, "mean_absolute_difference_in_changes_between_members_as_percent_of_their_mean_size": 18.5}, "RPBE against r²SCAN+rVV10": {"on_each_member's_sign": {"agree": 2, "disagree": 0}, "on_each_pair's_order": {"agree": 1, "disagree": 0}, "mean_difference": 1.65, "mean_absolute_difference_as_percent_of_the_mean_size": 72.5, "mean_absolute_difference_in_changes_between_members_as_percent_of_their_mean_size": 14.8}}}]}